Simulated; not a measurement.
{"formula": "Ag3WO3F3", "space_group": "R3", "property": "band gap", "method": {"name": "HSE06, without phonons or spin–orbit coupling, but for the values that name the coupling", "program": "dft", "known_error": "In our tests on 25 oxides of early transition metals to which it gave 2 to 4 eV, HSE06 missed the measured gap, mostly an edge of absorption, by 0.4 eV on average, and was usually too wide."}, "notes": ["HSE06's band edges were sought on its k-mesh, at points where the ground state's bands lie at or near their edges, and where its own levels pointed to a narrower gap. So a place that symmetry doesn't fix is usually taken from those bands, and is only rough.", "The change that spin–orbit coupling makes to the gap is from HSE06 made self-consistent with it.", "Coordinates of k are in the reciprocal axes of the conventional cell."], "caution": "The crystal's structure or ground state is in some doubt; see the notes after the results.", "structure": {"cell": {"a": 5.949, "c": 13.728}, "sites": [["Ag", "3a", 0, 0, 0], ["Ag", "3a", 0, 0, 0.2253], ["Ag", "3a", 0, 0, 0.4865], ["W", "3a", 0, 0, 0.7554], ["O", "9b", 0.0261, 0.2817, 0.8123], ["F", "9b", 0.0957, 0.6925, 0.3183]], "relaxed_in": "r²SCAN", "starting_structure": "a calculated one, made by putting other elements into a structure from the Materials Project or the Crystallography Open Database and relaxing it with the learned potential PET-OMat"}, "values": {"band_gap_eV": 3.2, "gap_type": "indirect", "valence_top_at": "near k = (0.36, 0.32, 0.31)", "conduction_bottom_at": "Γ", "least_direct_gap_eV": 3.64, "least_direct_gap_at": "Γ", "band_gap_with_spin_orbit_eV": 3.13, "least_direct_gap_with_spin_orbit_eV": 3.54}, "ground_state": {"method": "r²SCAN", "program": "dft", "energy_above_hull_meV_per_atom": 0, "band_gap_eV": 1.95, "band_gap_with_spin_orbit_eV": 1.88, "magnetic_order": "none"}, "notes_on_the_results": {"notes": ["The remaining notes are on the crystal's structure and ground state.", "The crystal's relaxation moved far from the starting structure."]}, "run_times": {"this_property": ["HSE06 single point with band energies, 2 runs (10 atoms, bands at 1 k-point): 16 s (3×3×3 k-mesh) and 29 s (4×4×4 k-mesh) on 16 vCPUs (AMD EPYC).", "HSE06+SOC single point with band energies (10 atoms, 3×3×3 k-mesh, bands at 1 k-point): 79 s on 16 vCPUs (AMD EPYC).", "Together these used 33 vCPU-minutes."]}}